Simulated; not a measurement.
{"title": "H₂O breaking the Si–Si back bond of (*Si)(*SiH)₂Si(OH), with a second H₂O as the proton's relay, on Si(110), with one H on each top Si atom", "sort": "cleavage of a back bond", "process": "chemical etching, by neutral molecules or atoms in a vacuum, with no ions, light or solvent", "equation": "(*Si)(*SiH)₂Si(OH) + H₂O(g) + H₂O(g) → (*SiH)₂Si(OH)₂ + *SiH + H₂O(g)", "notation": "A star marks an atom that is bound to the rest of the solid, a dot a dangling bond, and (g) one molecule or atom in the gas.", "surface": "Si(110), with one H on each top Si atom. On the reacting Si atom, OH took the place of H.", "molecules": ["H₂O, water"], "series": [{"series": "A molecule breaks one of a surface atom's bonds (the etchant: H₂O; the surface: Si(110), with one H on each top Si atom; the site: 1; the bond: to *Si (a back bond); the atom's end groups: (OH); the atom's bonds to the solid: 3)", "what_changes": "the proton's relay", "here": "H₂O"}, {"series": "A molecule breaks one of a surface atom's bonds (the etchant: H₂O; the proton's relay: H₂O; the surface: Si(110), with one H on each top Si atom; the site: 1; the atom's end groups: (OH); the atom's bonds to the solid: 3; the kind of bond: one to the solid)", "what_changes": "the bond", "here": "to *Si (a back bond)"}, {"series": "A molecule breaks one of a surface atom's bonds (the etchant: H₂O; the proton's relay: H₂O; the surface: Si(110), with one H on each top Si atom; the site: 1; the bond: to *Si (a back bond); the atom's bonds to the solid: 3)", "what_changes": "the atom's end groups", "here": "(OH)"}, {"series": "A molecule breaks one of a surface atom's bonds (the etchant: H₂O; the proton's relay: H₂O; the atom's end groups: (OH); the atom's bonds to the solid: 3; the kind of bond: one to the solid)", "what_changes": "the surface and its site, and where an atom has unlike bonds the one that breaks", "here": "Si(110), with one H on each top Si atom; site 1; (*Si)(*SiH)₂Si(OH); bond to *Si (a back bond)"}, {"series": "A molecule breaks one of a surface atom's bonds (the etchant: H₂O; the proton's relay: H₂O; the surface: Si(110), with one H on each top Si atom; the site: 1; the atom's end groups at first: (OH); the kind of bond: one to the solid; the earlier steps' gas: H₂O)", "what_changes": "the number of earlier steps on that atom, and where an atom has unlike bonds the one that breaks", "here": "0, (*Si)(*SiH)₂Si(OH), bond to *Si (a back bond)"}], "method": {"slab": "The slab was cut from the bulk crystal, with 5 atomic layers and an H-capped back. The lowest layer and its H are held. For this record DFT relaxed all but the 24 held atoms of the slab's 85 (Si₆₀H₂₄O), in a periodic cell of 11.53 by 10.87 Å at 90° (1.25 nm²) that is 27.5 Å high. The cell's sides and the held atoms' places were set beforehand, with our DFT code, another plane-wave PAW code.", "dft": "Plane-wave PAW DFT in VASP 6.6.1, with a cutoff of 500 eV, a 2×2 mesh of k-points shifted from Γ by 0.5 and 0.5 of a step, Gaussian smearing of 0.01 eV and a dipole correction. Each gas is one molecule in a box, at the same cutoff. The PAW datasets are VASP's H_GW, O_GW_new and Si, whose projectors are applied in real space on slabs. Structures were converged on r²SCAN+rVV10's own forces, to 0.03 eV/Å unless a doubt says otherwise, by our optimiser, in which a learned potential only chooses the next point. Each energy is then a single point from a fresh start, with its total moment held at a whole number. Where a closed shell on a slab had orbitals that polarise easily, or a narrow gap, a start with opposed moments was tried too, and a triplet if that won, if the gap was narrow or, in r²SCAN+rVV10, if one atom had filled and empty levels close together. A molecule with a small gap was tried at other total moments. Other methods began from r²SCAN+rVV10's moments, and on a slab kept an open shell's total. The lowest state is given, and that search can miss a lower one. The values in HSE06-D3(BJ), rev-vdW-DF2 and RPBE are such single points on r²SCAN+rVV10's structures, and not those methods' own minima or saddles. RPBE has no dispersion term, so can put a state that dispersion binds, as it does a large adsorbed molecule, far too high. Short launches in RPBE start each run, seed its spins, and print the charges of r²SCAN+rVV10's orbitals, which they then hold still. Their energies and forces, of which VASP can warn, aren't used. HSE06's exact exchange is on VASP's coarser grid (PRECFOCK = Fast), which by an estimate puts about 1% of such cases off by 0.02 to 0.05 eV, or over 10% of a small value.", "search": "Paths were searched with the potential PET-MAD (PET-MAD-S 1.6, learned from r²SCAN without spin), with D3(BJ) added. From 1 choice of reacting atoms it relaxed 128 poses with the bonds half made, tried to climb from 26 of them to saddles, and drove the bonds from 42 other starts, and found 0 paths. 2 of the lowest paths were then tried in DFT. The record gives one that runs downhill from the gas if there is one, and otherwise the lowest, preferring those without side reactions. Each saddle has a negative curvature in DFT, and was followed down on both sides. A lower path, or another reaction altogether, may exist. Any barrier between the gas and the path's start wasn't searched for in DFT. Beside those counts, a second search from 35 new starts, with another learned potential, offered DFT two further paths. The path that is given came from it. The lowest product was also sought by a second search, from new starts. Adsorbed forms were then sought again, by 238 relaxations on PET-MAD, this time also keeping those in which a proton passes to a base. DFT relaxed none of the new forms.", "clusters": "A value “on a cluster” is the slab's in HSE06-D3(BJ), plus the named method's less HSE06-D3(BJ)'s on H20O3Si7, which is cut from each structure around the reacting atoms, with H on its 13 cut bonds. A gas is its own cluster. Those runs are PySCF's, all-electron and scalar-relativistic (X2C), with density fitting and no counterpoise correction. The functionals are in x2c-TZVPPall with added diffuse functions, and the VV10 and rVV10 terms are evaluated on densities that were converged without them. CCSD(T) is on restricted Hartree–Fock orbitals in x2c-TZVPPall, with a frozen core, and without the empty natural orbitals that MP2 and HSE06 hardly fill. MP2 adds those orbitals and the step to x2c-QZVPPall with diffuse functions, without extrapolating. Whatever the cluster leaves out, such as most of a molecule's binding by dispersion, stays the hybrid's. As a test of the cut, the change from r²SCAN+rVV10 to HSE06-D3(BJ) in the barrier differs by 0.09 eV between cluster and slab, or 5% of that value. In six steps of deposition, ωB97M-V's values on a cluster lay a mean 0.07 eV (6%) from its values on the whole slab in our DFT code, mostly binding more, and 0.19 eV (25%) for one adsorption.", "zero_point_terms": "They are harmonic, from the vibrations of 17 atoms at and around the reacting bonds, with all the others held. DFT's are from central differences of 0.03 Å, which soften the turning of an X–H, so that a free H₂'s or HF's reads up to about 200i cm⁻¹. "}, "known_errors": ["Where 17 saddles from the same search were set against experiments, mostly for small molecules on silicon and metals, r²SCAN+rVV10's energy from the gas was off by 0.38 eV on average (70% of their mean size), and too low in 16. Against seven measured activation energies of eliminations from silanes, halodisilanes and germanes in the gas, r²SCAN+rVV10 with zero-point terms was off by 0.18 eV on average (8%), and missed our mark on the changes between like reactions (0.28 eV off, or about 100% of their mean size). On those molecules ωB97M-V (7%) and CCSD(T) (5%) met our marks. The highest step of one atom's removal didn't predict the measured activation energies of eight whole etches of Si and SiO₂, and missed our mark. Three of those, all by halogens or their atoms, had a stage for which no path to a stable product was found, and the other five were off by 0.8 eV on average (about 80%). These checks, and any counts of repeated searches, are from calculations in our DFT code, another code. The quickest 26 of 28 steps that were searched afresh in both codes had the same sort of outcome, though in one a search found only a part of the path. Their r²SCAN+rVV10 barriers and other energies differed by a mean 0.018 eV (under 2%), and by at most 0.05 eV but for two reaction energies (0.13 and 0.28 eV), whose searches probably found different products. The other 2 weren't compared.", "In a random 44 steps with a whole barrier, a harder search from another seed moved that by a mean 0.04 eV (3%), and lowered no highest saddle by over 0.05 eV, but in two it found only a barrier 0.3 or 0.5 eV (5 or 48%) higher. Of eight with a partial or stray path, it lowered one by 1.05 eV (75% of those barriers' mean). Of 11 with no barrier, it gave a saddle in one. ", "Energies are electronic ones, extrapolated to no smearing, with no zero-point, thermal or entropy terms and no spin–orbit coupling. They hold for this slab and coverage, and the slab's size wasn't varied for this case.", "A lower adsorbed form may still lie nearby. "], "doubts": ["Some of these results are doubtful; see the notes after them."], "reacting_bonds": {"mechanism_searched": "The reacting Si atom gains OH, and the Si atom from which it parts gains H. The proton goes by way of a second H₂O, which takes it and gives up one of its own.", "site_and_mechanism": "by a relay", "bonds_to_form": ["Si49–O86", "O89–H87", "Si46–H90"], "bonds_to_break": ["O86–H87", "O89–H90", "Si49–Si46"]}, "outcome": "Two saddles were found on the path.", "values": [{"quantity": "barrier", "definition": "The energy of saddle 2 less that of the adsorbed complex. It's the path's largest rise from a minimum to a later saddle. The path itself starts 0.12 eV above the latter, and no barrier between those two was calculated.", "eV": {"r²SCAN+rVV10": 1.72, "CCSD(T) on a cluster": 1.88, "HSE06-D3(BJ)": 1.72, "rev-vdW-DF2": 1.67, "RPBE": 2.0, "ωB97M-V on a cluster": 1.73}, "agreement": "The slab's 3 methods with dispersion span 0.05 eV, or 3% of r²SCAN+rVV10's value.", "zero_point_term_to_add_eV": {"r²SCAN+rVV10": -0.06}}, {"quantity": "saddle's energy from the gas", "definition": "The energy of saddle 2 less that of the reactants apart. It's negative where the saddle lies below the gas's level.", "eV": {"r²SCAN+rVV10": 0.86, "CCSD(T) on a cluster": 1.18, "HSE06-D3(BJ)": 0.95, "rev-vdW-DF2": 0.89, "RPBE": 1.74, "ωB97M-V on a cluster": 0.99}, "agreement": "The slab's 3 methods with dispersion agree on the sign, and span 0.09 eV, or 10% of r²SCAN+rVV10's value. RPBE, without dispersion, has the same sign as r²SCAN+rVV10.", "zero_point_term_to_add_eV": {"r²SCAN+rVV10": 0.13}}, {"quantity": "reverse barrier", "definition": "The energy of saddle 2 less that of the path's end. It's the largest such rise on the way back from the path's end.", "eV": {"r²SCAN+rVV10": 1.87, "CCSD(T) on a cluster": 2.04, "HSE06-D3(BJ)": 1.72, "rev-vdW-DF2": 1.77, "RPBE": 2.07, "ωB97M-V on a cluster": 1.95}, "agreement": "The slab's 3 methods with dispersion span 0.15 eV, or 8% of r²SCAN+rVV10's value.", "zero_point_term_to_add_eV": {"r²SCAN+rVV10": 0.02}}, {"quantity": "adsorption energy", "definition": "The energy of the adsorbed complex less that of the reactants apart. It's negative where the gas binds, before it reacts. Only places near the reacting sites were searched.", "eV": {"r²SCAN+rVV10": -0.86, "CCSD(T) on a cluster": -0.71, "HSE06-D3(BJ)": -0.77, "rev-vdW-DF2": -0.78, "RPBE": -0.26, "ωB97M-V on a cluster": -0.74}, "agreement": "The slab's 3 methods with dispersion agree on the sign, and span 0.09 eV, or 10% of r²SCAN+rVV10's value. RPBE, without dispersion, has the same sign as r²SCAN+rVV10.", "zero_point_term_to_add_eV": {"r²SCAN+rVV10": 0.18}}, {"quantity": "reaction energy", "definition": "The energy of the products apart less that of the reactants apart. It's negative where the step releases energy. The surface after was relaxed from this path's end, and may not be in its lowest form.", "eV": {"r²SCAN+rVV10": -0.53, "CCSD(T) on a cluster": -0.46, "HSE06-D3(BJ)": -0.33, "rev-vdW-DF2": -0.44, "RPBE": -0.16, "ωB97M-V on a cluster": -0.54}, "agreement": "The slab's 3 methods with dispersion agree on the sign, and span 0.20 eV, or 38% of r²SCAN+rVV10's value. RPBE, without dispersion, has the same sign as r²SCAN+rVV10.", "zero_point_term_to_add_eV": {"r²SCAN+rVV10": -0.01}}, {"quantity": "reaction energy before anything leaves", "definition": "The energy of the path's end less that of the reactants apart.", "eV": {"r²SCAN+rVV10": -1.01, "CCSD(T) on a cluster": -0.86, "HSE06-D3(BJ)": -0.76, "rev-vdW-DF2": -0.89, "RPBE": -0.33, "ωB97M-V on a cluster": -0.96}, "agreement": "The slab's 3 methods with dispersion agree on the sign, and span 0.25 eV, or 25% of r²SCAN+rVV10's value. RPBE, without dispersion, has the same sign as r²SCAN+rVV10.", "zero_point_term_to_add_eV": {"r²SCAN+rVV10": 0.11}}, {"quantity": "desorption energy of what leaves", "definition": "The energy of the products apart less that of the path's end. It includes the surface's relaxation afterwards, and no barrier to it was searched for.", "eV": {"r²SCAN+rVV10": 0.48, "CCSD(T) on a cluster": 0.4, "HSE06-D3(BJ)": 0.43, "rev-vdW-DF2": 0.44, "RPBE": 0.18, "ωB97M-V on a cluster": 0.42}, "agreement": "The slab's 3 methods with dispersion agree on the sign, and span 0.05 eV, or 10% of r²SCAN+rVV10's value. RPBE, without dispersion, has the same sign as r²SCAN+rVV10.", "zero_point_term_to_add_eV": {"r²SCAN+rVV10": -0.11}}], "rate_constants": {"about": "log₁₀ of rates in s⁻¹ over one saddle at one site, by harmonic transition-state theory. Each takes its method's energies, and r²SCAN+rVV10's quantum vibrations of the atoms that the zero-point terms cover, with those under 50 cm⁻¹ raised to that. The spread is that of the methods with dispersion. It isn't the whole error, since tunnelling, other paths, anharmonic motion and the other atoms' entropy are left out. None is given where a barrier is too low for the theory, or from a molecule that the method binds by under 3kT. They haven't been checked against measurements, and aren't rates of growth or etching.", "tables": [{"of": "From the adsorbed complex over saddle 2. The molecule can desorb instead, so this doesn't rank gases by how readily they react.", "rates": [{"celsius": 25, "log10_per_second": {"r²SCAN+rVV10": -16.9, "CCSD(T) on a cluster": -19.6, "HSE06-D3(BJ)": -16.9, "rev-vdW-DF2": -16.1, "RPBE": -21.6, "ωB97M-V on a cluster": -17.0}, "spread_in_decades": 3.5}, {"celsius": 250, "log10_per_second": {"r²SCAN+rVV10": -5.1, "CCSD(T) on a cluster": -6.6, "HSE06-D3(BJ)": -5.1, "rev-vdW-DF2": -4.6, "RPBE": null, "ωB97M-V on a cluster": -5.1}, "spread_in_decades": 2.0}, {"celsius": 600, "log10_per_second": {"r²SCAN+rVV10": 1.1, "CCSD(T) on a cluster": 0.2, "HSE06-D3(BJ)": 1.1, "rev-vdW-DF2": 1.4, "RPBE": null, "ωB97M-V on a cluster": 1.1}, "spread_in_decades": 1.2}]}, {"of": "Backwards from the path's end over saddle 2. The molecule can desorb instead, so this doesn't rank gases by how readily they react.", "rates": [{"celsius": 25, "log10_per_second": {"r²SCAN+rVV10": -20.4, "CCSD(T) on a cluster": -23.2, "HSE06-D3(BJ)": -17.7, "rev-vdW-DF2": -18.7, "RPBE": null, "ωB97M-V on a cluster": -21.7}, "spread_in_decades": 5.5}, {"celsius": 250, "log10_per_second": {"r²SCAN+rVV10": -6.8, "CCSD(T) on a cluster": -8.4, "HSE06-D3(BJ)": -5.3, "rev-vdW-DF2": -5.9, "RPBE": null, "ωB97M-V on a cluster": -7.6}, "spread_in_decades": 3.1}, {"celsius": 600, "log10_per_second": {"r²SCAN+rVV10": 0.3, "CCSD(T) on a cluster": -0.6, "HSE06-D3(BJ)": 1.2, "rev-vdW-DF2": 0.9, "RPBE": null, "ωB97M-V on a cluster": -0.1}, "spread_in_decades": 1.8}]}]}, "notes": ["Where two minima follow each other on the path, the saddle between them wasn't located. They can differ in conformation or in bonding.", "A separate search over sites and conformers found no product of this equation alone that lies more than 0.05 eV below this path's."], "states": {"about": "All of these are r²SCAN+rVV10's, unless a key names another method. An atom's number is its place in the cell, and a bonded neighbour is any atom within about 1.3 times the sum of the covalent radii, which at a saddle can be a mere contact. Energies count from the surface before the step, with any arriving gas far away. An imaginary wavenumber is from DFT's curvature along a direction that the optimiser's model gave, so its size is roughly a lower limit. Stiff vibrations are the harmonic ones above 1300 cm⁻¹, of the atoms around the reacting bonds alone. A slab's gap and edges are those of the whole thin slab at its k-points, surface states and underside included, so they aren't the material's own. Those points omit Γ, so they can overstate even the slab's gap, and serve only to compare states. Where a molecule has no bound empty level, its LUMO is a state of its box. The dipole is the whole cell's, and is positive where its positive end is on top. Bader's charges are left out where their basins were doubtful, and on a slab with covalent bonds between like atoms, where their signs can mislead. Hirshfeld's are on another scale, and are usually several times smaller. ", "in_order": [{"state": "the surface before the step", "is": "a minimum", "lengths_Å": {"Si49–Si46": 2.35}, "stiff_vibrations_per_cm": [2144, 2148, 3749], "bonded_neighbours_Å": {"Si46": "Si28 2.35, Si37 2.35, Si39 2.35, Si49 2.35", "Si49": "O84 1.66, Si58 2.35, Si56 2.35, Si46 2.35"}, "hirshfeld_charges_e": {"Si46": -0.01, "Si49": 0.16}, "gap_eV": {"r²SCAN+rVV10": 2.07, "HSE06-D3(BJ)": 2.51}, "band_edges_from_the_vacuum_eV": {"r²SCAN+rVV10": {"highest_filled": -5.38, "lowest_empty": -3.31}, "HSE06-D3(BJ)": {"highest_filled": -5.63, "lowest_empty": -3.12}}, "dipole_e_Å": -0.05}, {"state": "the first arriving gas", "is": "a molecule of H₂O", "lengths_Å": {"O86–H87": 0.96}, "stiff_vibrations_per_cm": [1629, 3778, 3882], "bonded_neighbours_Å": {"O86": "H87 0.96, H88 0.96", "H87": "O86 0.96"}, "hirshfeld_charges_e": {"O86": -0.31, "H87": 0.15}, "homo_lumo_gap_eV": {"r²SCAN+rVV10": 7.19, "HSE06-D3(BJ)": 7.95}}, {"state": "the second arriving gas", "is": "a molecule of H₂O", "lengths_Å": {"O89–H90": 0.96}, "stiff_vibrations_per_cm": [1629, 3778, 3882], "bonded_neighbours_Å": {"O89": "H90 0.96, H91 0.96", "H90": "O89 0.96"}, "hirshfeld_charges_e": {"O89": -0.31, "H90": 0.15}, "homo_lumo_gap_eV": {"r²SCAN+rVV10": 7.19, "HSE06-D3(BJ)": 7.95}}, {"state": "the adsorbed complex", "is": "a minimum off the path, the lowest that was found with the gas whole, which may lie at another site", "energy_eV": -0.86, "lengths_Å": {"O89–H87": 2.72, "O86–H87": 0.97, "O89–H90": 0.96, "O89–H85": 1.85, "H87–O84": 1.91}, "bonded_neighbours_Å": {"O84": "H85 0.98, Si49 1.66", "H85": "O84 0.98", "O86": "H88 0.96, H87 0.97", "H87": "O86 0.97", "O89": "H90 0.96, H91 0.98", "H90": "O89 0.96"}, "hirshfeld_charges_e": {"O84": -0.27, "H85": 0.12, "O86": -0.27, "H87": 0.12, "O89": -0.25, "H90": 0.17}, "gap_eV": {"r²SCAN+rVV10": 2.08, "HSE06-D3(BJ)": 2.51}, "dipole_e_Å": 0.05}, {"state": "the path's start", "is": "a minimum", "energy_eV": -0.74, "lengths_Å": {"Si49–O86": 5.05, "O89–H87": 3.25, "Si46–H90": 4.82, "O86–H87": 0.96, "O89–H90": 0.98, "Si49–Si46": 2.35}}, {"state": "intermediate 1", "is": "a minimum", "energy_eV": 0.34, "lengths_Å": {"Si49–O86": 1.86, "O89–H87": 2.99, "Si46–H90": 5.25, "O86–H87": 0.97, "O89–H90": 0.97, "Si49–Si46": 2.6}}, {"state": "saddle 1", "is": "a saddle", "energy_eV": 0.7, "lengths_Å": {"Si49–O86": 1.8, "O89–H87": 1.44, "Si46–H90": 4.55, "O86–H87": 1.05, "O89–H90": 0.97, "Si49–Si46": 3.01}, "angles_deg": {"H87–O86–Si49": 148, "Si46–Si49–O86": 90, "O86–H87–O89": 160, "H90–O89–H87": 105, "O89–H90–Si46": 88, "Si49–Si46–H90": 70}, "bonded_neighbours_Å": {"Si46": "Si39 2.38, Si37 2.38, Si28 2.40", "Si49": "O84 1.73, O86 1.80, Si58 2.33, Si56 2.34", "O86": "H88 0.97, H87 1.05, Si49 1.80", "H87": "O86 1.05", "O89": "H90 0.97, H91 0.97", "H90": "O89 0.97"}, "hirshfeld_charges_e": {"Si46": -0.06, "Si49": 0.24, "O86": -0.15, "H87": 0.13, "O89": -0.19, "H90": 0.14}, "gap_eV": {"r²SCAN+rVV10": 1.99, "HSE06-D3(BJ)": 2.42}, "dipole_e_Å": 0.37}, {"state": "intermediate 2", "is": "a minimum", "energy_eV": 0.65, "lengths_Å": {"Si49–O86": 1.74, "O89–H87": 1.2, "Si46–H90": 3.98, "O86–H87": 1.18, "O89–H90": 0.99, "Si49–Si46": 3.53}}, {"state": "saddle 2", "is": "a saddle", "energy_eV": 0.86, "lengths_Å": {"Si49–O86": 1.73, "O89–H87": 1.16, "Si46–H90": 2.71, "O86–H87": 1.21, "O89–H90": 0.99, "Si49–Si46": 3.83}, "angles_deg": {"H87–O86–Si49": 127, "Si46–Si49–O86": 89, "O86–H87–O89": 173, "H90–O89–H87": 103, "O89–H90–Si46": 142, "Si49–Si46–H90": 63}, "bonded_neighbours_Å": {"Si46": "Si39 2.37, Si37 2.37, Si28 2.38", "Si49": "O84 1.66, O86 1.73, Si58 2.35, Si56 2.37", "O86": "H88 0.97, H87 1.21, Si49 1.73", "H87": "O89 1.16, O86 1.21", "O89": "H90 0.99, H91 1.00, H87 1.16", "H90": "O89 0.99"}, "hirshfeld_charges_e": {"Si46": -0.12, "Si49": 0.29, "O86": -0.19, "H87": 0.12, "O89": -0.13, "H90": 0.14}, "gap_eV": {"r²SCAN+rVV10": 1.87, "HSE06-D3(BJ)": 2.28}, "dipole_e_Å": 0.54}, {"state": "the path's end", "is": "a minimum", "energy_eV": -1.01, "lengths_Å": {"Si49–O86": 1.63, "O89–H87": 0.96, "Si46–H90": 1.49, "O86–H87": 3.25, "O89–H90": 4.75, "Si49–Si46": 3.85}, "stiff_vibrations_per_cm": [1629, 2107, 2127, 2185, 3429, 3676, 3814, 3817], "bonded_neighbours_Å": {"Si46": "H90 1.49, Si28 2.33, Si37 2.34, Si39 2.34", "Si49": "O86 1.63, O84 1.67, Si56 2.37, Si58 2.39", "O86": "H88 0.98, Si49 1.63", "H87": "O89 0.96", "O89": "H87 0.96, H91 0.97", "H90": "Si46 1.49"}, "hirshfeld_charges_e": {"Si46": 0.06, "Si49": 0.3, "O86": -0.29, "H87": 0.15, "O89": -0.25, "H90": -0.08}, "gap_eV": {"r²SCAN+rVV10": 2.11, "HSE06-D3(BJ)": 2.54}, "dipole_e_Å": -0.01}, {"state": "the surface after the step", "is": "a minimum", "lengths_Å": {"Si49–O86": 1.65, "Si46–H90": 1.49, "Si49–Si46": 3.92}, "stiff_vibrations_per_cm": [2113, 2128, 2179, 3802, 3831], "bonded_neighbours_Å": {"Si46": "H90 1.49, Si28 2.33, Si39 2.34, Si37 2.34", "Si49": "O86 1.65, O84 1.66, Si56 2.38, Si58 2.39", "O86": "H88 0.96, Si49 1.65", "H90": "Si46 1.49"}, "hirshfeld_charges_e": {"Si46": 0.06, "Si49": 0.31, "O86": -0.28, "H90": -0.08}, "gap_eV": {"r²SCAN+rVV10": 2.11, "HSE06-D3(BJ)": 2.55}, "band_edges_from_the_vacuum_eV": {"r²SCAN+rVV10": {"highest_filled": -5.26, "lowest_empty": -3.15}, "HSE06-D3(BJ)": {"highest_filled": -5.52, "lowest_empty": -2.97}}, "dipole_e_Å": 0.04}, {"state": "the leaving gas", "is": "a molecule of H₂O", "lengths_Å": {"O89–H87": 0.96}, "stiff_vibrations_per_cm": [1636, 3781, 3884], "bonded_neighbours_Å": {"H87": "O89 0.96", "O89": "H87 0.96, H91 0.96"}, "hirshfeld_charges_e": {"H87": 0.15, "O89": -0.31}, "homo_lumo_gap_eV": {"r²SCAN+rVV10": 7.19, "HSE06-D3(BJ)": 7.95}}]}, "structures": {"about": "Positions in Å of the reacting groups and the atoms that hold them, with the vacuum along +z. The minima and saddles are r²SCAN+rVV10's. The slab is periodic in its plane, so two bonded atoms may be printed a cell apart.", "the path's start": "Si28 5.77 4.08 11.03; Si37 3.84 1.37 12.95; Si39 7.70 1.37 12.96; Si46 5.77 2.72 12.95; Si49 5.76 4.08 14.87; Si56 3.84 5.43 14.86; Si58 7.69 5.42 14.90; O84 5.80 3.11 16.24; O86 9.67 5.04 17.92; H87 9.68 5.62 18.68; H88 8.97 4.39 18.11; O89 7.73 3.06 18.27; H90 7.05 3.06 17.58; H91 8.19 2.22 18.16", "saddle 1": "Si28 5.77 4.03 11.15; Si37 3.93 1.44 12.96; Si39 7.61 1.43 12.96; Si46 5.77 2.92 13.27; Si49 5.77 4.78 15.64; Si56 3.70 5.56 14.90; Si58 7.84 5.57 14.89; O84 5.77 5.61 17.15; O86 5.81 3.36 16.74; H87 5.78 2.31 16.85; H88 5.80 3.76 17.62; O89 5.76 1.02 17.48; H90 4.99 0.57 17.09; H91 6.54 0.57 17.10", "saddle 2": "Si28 5.76 4.02 11.14; Si37 3.92 1.42 12.92; Si39 7.60 1.44 12.92; Si46 5.75 2.89 13.23; Si49 5.80 5.46 16.08; Si56 3.71 5.64 14.99; Si58 7.87 5.68 14.97; O84 5.75 6.57 17.32; O86 5.94 4.16 17.22; H87 5.91 2.98 16.97; H88 5.69 4.44 18.11; O89 5.81 1.87 16.62; H90 5.37 1.95 15.75; H91 6.69 1.45 16.42", "the path's end": "Si28 5.76 4.08 10.98; Si37 3.84 1.36 12.96; Si39 7.69 1.36 12.96; Si46 5.76 2.69 12.85; Si49 5.75 4.83 16.05; Si56 3.75 5.59 15.02; Si58 7.76 5.58 15.00; O84 5.86 5.52 17.57; O86 5.66 3.23 16.35; H87 8.41 3.29 18.07; H88 6.29 2.95 17.05; O89 7.51 3.22 18.38; H90 5.77 3.66 13.98; H91 7.21 4.14 18.50"}, "notes_on_the_results": {"doubts": ["Intermediate 1 lies 1.08 eV above the path's start. No path up to it was converged, so a higher saddle may lie there."]}, "run_times": ["relaxations with the learned potential PET-MAD and D3(BJ) (85 atoms): 46 s on 8 vCPUs (AMD EPYC).", "search for the step's paths with the learned potential PET-MAD and D3(BJ) (91 atoms): 12,849 s on 16 vCPUs (AMD EPYC).", "starts for a second search with the learned potential PET-MAD and D3(BJ) (91 atoms): 339 s on 8 vCPUs (AMD EPYC).", "searches for saddles and their ends with a learned potential, and not DFT (91 atoms): 232 s on one shared H100.", "single points on a second search's paths with the learned potential PET-MAD and D3(BJ) (91 atoms): 174 s on 4 vCPUs (AMD EPYC).", "search for the lowest product with the learned potential PET-MAD and D3(BJ), 2 runs (88 to 91 atoms): 156 to 223 s each on 16 vCPUs (AMD EPYC, Intel Xeon).", "first guesses at the step's saddles with the learned potential PET-MAD and D3(BJ) (88 atoms): 256 s on 16 vCPUs (AMD EPYC).", "relaxations with a learned potential, and not DFT (88 atoms): 17 s on one shared H100.", "checks of the proposed structures with the learned potential PET-MAD and D3(BJ) (88 atoms): 19 s on 8 vCPUs (Intel Xeon).", "search for adsorbed complexes with the learned potential PET-MAD and D3(BJ), 2 runs (91 atoms): 622 to 1,102 s each on 16 vCPUs (AMD EPYC, Intel Xeon).", "single points of a molecule or a capped cluster in HSE06-D3(BJ), ωB97M-V, r²SCAN+rVV10, in a triple-zeta basis, in PySCF, 4 runs (3 to 27 atoms): 9 to 297 s each on 8 vCPUs (AMD EPYC, Intel Xeon).", "CCSD(T) of a molecule or a capped cluster in a triple-zeta basis, with MP2 in a quadruple-zeta one, in PySCF, 6 runs (24 to 30 atoms): 734 to 3,140 s each on 16 vCPUs (AMD EPYC, Intel Xeon).", "CCSD(T) of a molecule or a capped cluster in a triple-zeta basis, with MP2 in a quadruple-zeta one, in PySCF, 2 runs (3 atoms): 6 s each on 8 vCPUs (AMD EPYC, Intel Xeon).", "single points of a molecule or a capped cluster in HSE06-D3(BJ), ωB97M-V, r²SCAN+rVV10, in a triple-zeta basis, in PySCF, 4 runs (30 atoms): 242 to 306 s each on 16 vCPUs (AMD EPYC, Intel Xeon)."]}